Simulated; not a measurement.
{"formula": "HfZrTiNi4As4", "space_group": "Pm", "property": "electric field gradients and quadrupole couplings", "method": {"name": "r²SCAN", "program": "our DFT code", "known_error": "In our tests on 74 crystals, 83 quadrupole couplings of various elements lay typically 10% from the measured ones, and within 25% four times in five, though small ones can be far off."}, "notes": ["The gradients are for atoms at rest. Vzz is the tensor's principal value of largest size. A coupling is the size of eQVzz/h, for the isotope's tabulated quadrupole moment Q (Stone, IAEA, INDC(NDS)-0833, 2021). A site's number counts its element's sites in the structure's order.", "Spin–orbit coupling is left out, which can move the gradients at and beside Hf. In our tests it moved some heavy elements' by next to nothing, and Bi's in Bi₂Se₃ by over half.", "The gradient at Ni1, Ni2, Ni3 and Ni4 is less sure than the known error says. In our repeats of gradients over 0.3 × 10²¹ V/m² that passed our other checks, our DFT code's and VASP's sizes differed by over a quarter at 17 of 48 sites of Ni and 12 of 44 of Ir, against 4% of all others."], "caution": "Some of these results are doubtful; see the notes after them.", "values": {"sites": {"Hf": {"Vzz_1e21_V_per_m2": -8.39, "asymmetry": 0.1, "isotope": "177Hf", "quadrupole_coupling_size_MHz": 683, "highest_NQR_line_MHz": 146}, "Zr": {"Vzz_1e21_V_per_m2": -3.31, "asymmetry": 0.29, "isotope": "91Zr", "quadrupole_coupling_size_MHz": 14.1, "highest_NQR_line_MHz": 4.16}, "Ti": {"Vzz_1e21_V_per_m2": -3.52, "asymmetry": 0.93, "isotope": "49Ti", "quadrupole_coupling_size_MHz": 21.0, "highest_NQR_line_MHz": 4.08}, "Ni1": {"Vzz_1e21_V_per_m2": -2.01, "asymmetry": 0.3, "isotope": "61Ni", "quadrupole_coupling_size_MHz": 7.89, "highest_NQR_line_MHz": 4.0}, "Ni2": {"Vzz_1e21_V_per_m2": -1.3, "asymmetry": 0.24, "isotope": "61Ni", "quadrupole_coupling_size_MHz": 5.11, "highest_NQR_line_MHz": 2.58}, "Ni3": {"Vzz_1e21_V_per_m2": 1.38, "asymmetry": 0.21, "isotope": "61Ni", "quadrupole_coupling_size_MHz": 5.42, "highest_NQR_line_MHz": 2.73}, "Ni4": {"Vzz_1e21_V_per_m2": 3.97, "asymmetry": 0.2, "isotope": "61Ni", "quadrupole_coupling_size_MHz": 15.5, "highest_NQR_line_MHz": 7.82}, "As1": {"Vzz_1e21_V_per_m2": 0.77, "asymmetry": 0.54, "Vzz_axis": "at 82° to its shortest bond (to Ni)", "isotope": "75As", "quadrupole_coupling_size_MHz": 5.81, "highest_NQR_line_MHz": 3.05}, "As2": {"Vzz_1e21_V_per_m2": -14.0, "asymmetry": 0.42, "Vzz_axis": "at 55° to its shortest bond (to Ni)", "isotope": "75As", "quadrupole_coupling_size_MHz": 105, "highest_NQR_line_MHz": 54.0}, "As3": {"Vzz_1e21_V_per_m2": 11.4, "asymmetry": 0.06, "Vzz_axis": "towards a neighbouring Ni", "isotope": "75As", "quadrupole_coupling_size_MHz": 85.4, "highest_NQR_line_MHz": 42.7}, "As4": {"Vzz_1e21_V_per_m2": 5.81, "asymmetry": 0.53, "Vzz_axis": "towards a neighbouring Ni", "isotope": "75As", "quadrupole_coupling_size_MHz": 43.7, "highest_NQR_line_MHz": 22.8}}}, "structure": {"cell": {"a": 6.399, "b": 3.75, "c": 7.114, "beta": 90.16}, "sites": [["Hf", "1a", 0, 0, 0], ["Zr", "1a", 0.4945, 0, 0.1448], ["Ti", "1b", 0.9495, 0.5, 0.6284], ["Ni", "1a", 0.0866, 0, 0.3802], ["Ni", "1a", 0.6064, 0, 0.7607], ["Ni", "1b", 0.3175, 0.5, 0.8753], ["Ni", "1b", 0.8354, 0.5, 0.2592], ["As", "1a", 0.2372, 0, 0.6824], ["As", "1a", 0.7178, 0, 0.4516], ["As", "1b", 0.21, 0.5, 0.2166], ["As", "1b", 0.705, 0.5, 0.9331]], "relaxed_in": "r²SCAN", "starting_structure": "a calculated one from the Open Quantum Materials Database"}, "ground_state": {"method": "r²SCAN", "program": "our DFT code", "energy_above_hull_meV_per_atom": 34, "magnetic_order": "none"}, "notes_on_the_results": {"notes": ["By Löwdin's projections, As2's p orbital along the axis of Vzz holds 1.38 electrons, and the two across it 1.26 each on average; As3's p orbital along the axis of Vzz holds 1.24 electrons, and the two across it 1.32 each on average; As4's p orbital along the axis of Vzz holds 1.31 electrons, and the two across it 1.32 each on average. These counts move charge from anions to cations, so they compare only between sites with like neighbours, and to about 0.03 electron. In our tests an imbalance of under 0.2 electron followed the gradient poorly.", "At Hf, Zr, Ti, Ni1, Ni2, Ni3 and Ni4, a coarser mesh of k-points may change the gradient by up to a quarter, or by 0.04 × 10²¹ V/m² where it is small.", "Where the asymmetry is near 1, Vzz's sign and axis say little."]}, "run_times": {"this_property": ["Our DFT code, r²SCAN single point with electric field gradients, 2 runs (11 atoms): 30 s (512 k-points) and 56 s (1,092 k-points) on 16 vCPUs (AMD EPYC).", "Our DFT code, r²SCAN single point (11 atoms, 512 k-points): 44 s on 16 vCPUs (AMD EPYC).", "Together these used 35 vCPU-minutes."]}}